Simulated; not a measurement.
{"formula": "SiO2", "space_group": "Cc", "property": "refractive index and optical absorption", "method": {"name": "r²SCAN by independent particles, moved to HSE06's gap, without excitons, local fields, phonons or spin–orbit coupling", "program": "dft", "known_error": "In our tests on 54 crystals with direct gaps over 1.2 eV, it missed the refractive index measured below the gap by 3% on average, while Abbe numbers were about a quarter too high, and absorption near the edge was often only half the measured."}, "notes": ["The onsets share the error of HSE06's gap. In our tests on 19 crystals other than halides to which it gave over 6 eV, HSE06 missed the measured gap, mostly an edge of absorption, by 0.65 eV on average, and was usually too narrow.", "The remaining notes are on the crystal's structure and ground state.", "A real form can lie above another if it is made at high pressure or temperature. DFT can also misrank two forms, as r²SCAN puts rutile above anatase, and hcp Co above bcc.", "The gap in r²SCAN is typically 20 to 30% too narrow, by our tests."], "caution": "The crystal's structure or ground state is in some doubt; see the notes after the results.", "values": {"refractive_index_at_long_wavelengths": 1.46, "electronic_permittivity": 2.12, "refractive_index_at_589_nm": 1.46, "birefringence_at_long_wavelengths": 0.003, "birefringence_at_589_nm": 0.003, "abbe_number": 90, "onset_of_direct_absorption_at_1_per_μm_eV": 9.14, "onset_above_band_gap_eV": 1.63, "onset_of_direct_absorption_at_10_per_μm_eV": 9.55, "direct_absorption_at_589_nm_per_μm": 0, "efficiency_of_an_ideal_solar_cell_0.5_μm_thick_by_direct_absorption_percent": 0.0}, "measured": ["Measured on SiO2 (amorphous): electronic permittivity 2.25.", "Measured on SiO2 (α-quartz, P3121): electronic permittivity 2.4.", "Measured on SiO2 (quartz): refractive index 1.544 (white light).", "Measured on SiO2 (amorphous): refractive index 1.458 (visible).", "Measured on SiO2 (quartz, P3121): refractive index 1.5 (rounded).", "Measured on SiO2 (phase not stated): size of the birefringence 0.009.", "Measured on SiO2 (quartz, P3121): size of the birefringence 0.00903 (single crystal, at 656 nm).", "Measured on SiO2 (quartz, P3121): size of the birefringence 0.009 (approximate value)."], "structure": {"cell": {"a": 18.546, "b": 5.013, "c": 23.824, "beta": 105.89}, "sites": [["Si", "4a", 0, 0.0393, 0], ["Si", "4a", 0.0224, 0.4466, 0.2408], ["Si", "4a", 0.0267, 0.0542, 0.8155], ["Si", "4a", 0.0955, 0.4615, 0.5345], ["Si", "4a", 0.1437, 0.4416, 0.6708], ["Si", "4a", 0.1815, 0.0621, 0.3987], ["Si", "4a", 0.2242, 0.4374, 0.9765], ["Si", "4a", 0.2432, 0.0587, 0.1988], ["Si", "4a", 0.2998, 0.0404, 0.8334], ["Si", "4a", 0.3724, 0.0477, 0.6404], ["Si", "4a", 0.38, 0.4524, 0.0666], ["Si", "4a", 0.3951, 0.4584, 0.3727], ["O", "4a", 0.0314, 0.141, 0.2627], ["O", "4a", 0.0312, 0.3386, -0.0017], ["O", "4a", 0.0351, 0.3594, 0.7967], ["O", "4a", 0.0709, 0.1607, 0.514], ["O", "4a", 0.084, 0.4943, 0.7068], ["O", "4a", 0.0926, 0.0101, 0.3739], ["O", "4a", 0.1037, 0.4986, 0.6029], ["O", "4a", 0.1751, 0.4761, 0.0224], ["O", "4a", 0.1711, 0.1354, 0.6801], ["O", "4a", 0.1957, 0.3652, 0.4215], ["O", "4a", 0.2167, 0.1345, 0.9529], ["O", "4a", 0.2153, 0.3647, 0.194], ["O", "4a", 0.2201, 0.0163, 0.3463], ["O", "4a", 0.2916, 0.0007, 0.7649], ["O", "4a", 0.2943, 0.0117, 0.155], ["O", "4a", 0.3108, 0.4981, 0.0093], ["O", "4a", 0.3245, 0.3426, 0.8523], ["O", "4a", 0.3637, 0.1575, 0.371], ["O", "4a", 0.3732, 0.3522, 0.6187], ["O", "4a", 0.3807, 0.1479, 0.0887], ["O", "4a", 0.4398, -0.0013, 0.1985], ["O", "4a", 0.4428, 0.469, 0.9379], ["O", "4a", 0.4469, 0.4888, 0.3287], ["O", "4a", 0.4573, 0.4875, 0.5503]], "relaxed_in": "r²SCAN", "starting_structure": "a measured one from the Crystallography Open Database"}, "ground_state": {"method": "r²SCAN", "program": "dft", "energy_above_hull_meV_per_atom": 7, "magnetic_order": "none"}, "notes_on_the_results": {"notes": ["Every transition is moved up by 1.16 eV, which makes the least direct gap 7.52 eV, as in HSE06. That is also its band gap.", "The transition across r²SCAN's least direct gap, at Γ, is forbidden or nearly so: its Kane energy 2|p|²/m is under 0.01 eV. The first transition at that point whose mean Kane energy is 1 eV or more lies 1.75 eV higher.", "Direct absorption that is under 1 per μm, but can still matter in a thick piece, begins at the least direct gap of 7.52 eV.", "Some polarisation reaches 1 per μm at 9.08 eV, and at 9.20 eV all of them do, a spread of 0.12 eV. The first polarisation lies nearly perpendicular to the ab plane and the last along b, 90° apart.", "Up to 15 eV, the mean ε₂, smoothed by 0.1 eV, has peaks of 2.7 at 12.1 eV and 2.2 at 13.8 eV.", "The remaining notes are on the crystal's structure and ground state.", "The crystal lies 7 meV per atom above another structure of this formula, a measured one (COD 9005017) in space group P3_221."]}, "run_times": {"this_property": ["HSE06 single point with band energies (72 atoms, 12 k-points, bands at 3 k-points): 95 s on 32 vCPUs (AMD EPYC).", "r²SCAN single point with independent-particle optics (72 atoms, 24 k-points, 12-point k-mesh for the optics, 430 bands, k·p interpolation between the k-points): 2.0 min on 16 vCPUs (AMD EPYC).", "r²SCAN single point with independent-particle optics (72 atoms, 24 k-points, 1 k-point for the optics, 151 empty bands): 72 s on 16 vCPUs (AMD EPYC).", "Together these used 1.7 vCPU-hours."]}}